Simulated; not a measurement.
{"what": "The passage of one P atom through monolayer 1H-WS₂ with two S vacancies, one in each face and as close as they can be.", "series": ["Non-metal atoms through monolayer 1H-WS₂ with two S vacancies, one in each face and as close as they can be (the atom changes)", "P atoms through openings in monolayer 1H-WS₂ (the opening changes)", "P atoms through sheets with two chalcogen vacancies, one in each face and as close as they can be (the sheet changes)"], "method": "Plane-wave PAW DFT in VASP 6.6.1, with Gaussian smearing of 0.01 eV, and a correction of the energy for the cell's dipole. Structures, and every value that names no other method, are from r²SCAN+rVV10 on Γ alone, at its own lattice constant. Structures, paths and vibrations are on quicker settings (450 eV, coarser grids and softer datasets), and the values under energies are single points at 500 eV. At each minimum and top the next lower total moment was tried too. So was the next higher, if the free guest and the empty sheet have that much, if moments were opposed, or if the gap for turning a spin was under 1.2 eV. Where a low-lying state had two or more unpaired electrons on separate atoms, one start with those opposed was tried as well. The values of HSE06+D3(BJ), rev-vdW-DF2, RPBE+D3(0) are single points at those structures, from r²SCAN+rVV10's lowest spin state and any of another total within 0.4 eV, and not their own minima or saddles. D3 is added by the library dftd3, with no three-body term. Each value under energies includes the change that r²SCAN+rVV10 gave on a shifted 2×2 k-mesh. The periodic cell is neutral, with one guest, and the sheet free-standing, with no substrate or field. Spin is collinear, with no spin–orbit coupling. Energies are static, with no zero-point or thermal terms, except where they say so.", "search": "The learned potential PET-MAD-S 1.6 proposed the structures: it dropped the atom on up to ten spots of each face (or of one, where they're alike) and put it at 16 random places in the sheet, all within 2.4 Å of the defect's middle, and relaxed 7 ways through, of which 1 had its minima relaxed in DFT. The minima and tops given here were then relaxed in r²SCAN+rVV10, with every atom free and the cell fixed, by our own optimiser. A hop's images were roughly relaxed across it, each with a spring to its proposed place, and its saddle was then converged with no spring. A saddle's order was tested only in the guest's own vibrations. The atom was also dropped into the widest channel in r²SCAN+rVV10 itself, and straight over the potential's best landing if that lay within the sheet and no other drop had reached it. The path is the lowest over all those hops, which may be joined through copies by symmetry. Hops that looked far lower than the highest weren't climbed. No path was tried on which the atom stays behind in place of one of the sheet's, or carries one away, so a lower route may exist.", "lab_check": "This kind missed its only measured barrier: r²SCAN+rVV10 gives 4.2 eV for H through flat graphene, four times the 1.0 eV that one lab infers for it (Sun et al., arXiv:1912.09220), perhaps of another process. H's binding to graphene is within 3% of a value inferred from its lifetime on graphite, and Si's bond in graphene's vacancy within 4% of its imaged length. Six of seven observed sites or moments are right. The exception is H on h-BN, which is seen on B in a thin film, and here rests unbonded. Nothing is checked for the chalcogenides, or for a barrier at a defect.", "known_errors": "The search can miss a lower path or minimum. Two random cases that were searched again, harder and from another seed, gave the same within 1 meV, which is too few to say how often. The cell's size is still untested for atoms. The other functionals are at the main one's lattice constant, so part of their spread is strain. In graphene and h-BN, RPBE gains about 0.8 eV for each Å by which the sheet's bonds lengthen in all, which can be most of a low barrier, and rev-vdW-DF2 a third of that. ", "definitions": "A minimum counts if the guest has pulled none of the sheet's atoms from its place and lies within 3.2 Å of the defect's axis, or else only where no other was found. A landing is the lowest such one that an atom dropped from that side relaxed into, which can lie within the sheet, or any lower one on the paths at over 2.1 Å from the middle on that side, if the way from there has the same top. A barrier is the path's top over that landing, so it leaves out the energy to get away again afterwards. The binding energy is the free atom's and the empty sheet's, less that of the deepest minimum that counts, which needn't lie on the path. A height is over the sheet's middle plane, as that lies about the atom.", "empty_sheet": {"cell": "W27S52", "lattice_constant_A": 3.175, "faces_are_alike": true, "widest_straight_channel_radius_to_the_nuclei_A": 1.74, "cell_moment_muB": 0, "gap_between_the_cells_levels_at_Γ_eV": {"r²SCAN+rVV10": 1.37, "HSE06+D3(BJ)": 1.82}, "about": "It was relaxed from the lowest form that an earlier search, in our DFT code, had found from starts near the plain cut. One whose atoms have hopped to other sites could be lower.", "largest_move_as_the_opening_relaxed_A": 0.2}, "free_atom_moment_muB": {"r²SCAN+rVV10": 3.0, "HSE06+D3(BJ)": 3.0, "rev-vdW-DF2": 3.0, "RPBE+D3(0)": 3.0}, "outcome": "In r²SCAN+rVV10 the top lies 2.0 eV under the free atom, so the barrier and any rate are only those of moving between two bound sites, and not of getting free. In r²SCAN+rVV10 the opening holds the atom 3.8 eV more tightly than the perfect sheet's face does, so getting away costs more than passing.", "energies": {"barrier_from_above_eV": {"r²SCAN+rVV10": 2.42, "HSE06+D3(BJ)": 2.36, "rev-vdW-DF2": 2.49, "RPBE+D3(0)": 2.48}, "binding_energy_eV": {"r²SCAN+rVV10": 4.42, "HSE06+D3(BJ)": 5.0, "rev-vdW-DF2": 4.45, "RPBE+D3(0)": 4.2}, "top_over_the_free_atom_eV": {"r²SCAN+rVV10": -2.0, "HSE06+D3(BJ)": -2.64, "rev-vdW-DF2": -1.96, "RPBE+D3(0)": -1.71}, "deepest_minimum_over_an_adatom_on_the_perfect_sheet_eV": {"r²SCAN+rVV10": -3.84, "HSE06+D3(BJ)": -4.32, "rev-vdW-DF2": -3.7, "RPBE+D3(0)": -3.48}, "top_over_an_adatom_on_the_perfect_sheet_eV": {"r²SCAN+rVV10": -1.42, "HSE06+D3(BJ)": -1.96, "rev-vdW-DF2": -1.2, "RPBE+D3(0)": -1.0}}, "agreement": {"barrier_from_above": "The 4 functionals span 0.13 eV (5% of r²SCAN+rVV10's value), and agree on the sign.", "binding_energy": "The 4 functionals span 0.80 eV (18% of r²SCAN+rVV10's value), and agree on the sign.", "top_over_the_free_atom": "The 4 functionals span 0.93 eV (47% of r²SCAN+rVV10's value), and agree on the sign."}, "the_guest's_vibrations_per_cm": {"about": "Harmonic, and negative where imaginary. The sheet is held still, so the top's lowest, which is taken as the one along the path, can be real. Those under about 100, or 200 for H, are within the noise.", "at_the_landing_from_above": [374, 375, 378], "at_the_top": [-283, 502, 532]}, "what_zero_point_energy_would_add_to_the_barrier_eV": -0.01, "rates": {"about": "Passages a second of an atom at the upper landing, by harmonic transition-state theory with no tunnelling: the prefactor times exp(−barrier/kT). The prefactor has only the guest's own vibrations and zero-point energy, with the sheet held still and soft or imaginary modes taken as at least 50 cm⁻¹, so it's rough, by a factor of ten or more. It leaves out getting away on the far side, and the atom's leaving, pairing or etching the sheet by easier ways.", "at_25_C": {"log10_of_the_prefactor_per_s": 12.7, "log10_of_the_rate_per_s": {"r²SCAN+rVV10": -28.2, "HSE06+D3(BJ)": -27.2, "rev-vdW-DF2": -29.4, "RPBE+D3(0)": -29.2}, "spread_in_decades": 2.2}, "at_400_C": {"log10_of_the_prefactor_per_s": 12.8, "log10_of_the_rate_per_s": {"r²SCAN+rVV10": -5.4, "HSE06+D3(BJ)": -4.9, "rev-vdW-DF2": -5.9, "RPBE+D3(0)": -5.8}, "spread_in_decades": 1.0}}, "landing_from_above": {"height_A": 1.51, "nearest_neighbours_A": {"W": [2.35, 2.35, 2.35]}, "moment_in_the_guest's_paw_sphere_muB": 0.19, "guest_bader_charge_e": -0.56, "largest_move_of_a_sheet_atom_A": 0.23, "cell_moment_muB": {"r²SCAN+rVV10": 1.0, "HSE06+D3(BJ)": 1.0, "rev-vdW-DF2": 1.0, "RPBE+D3(0)": 1.0}, "gap_between_the_cells_levels_at_Γ_eV": {"r²SCAN+rVV10": 0.69, "HSE06+D3(BJ)": 1.14}}, "top_of_the_path": {"height_A": 0.0, "nearest_neighbours_A": {"W": [2.21, 2.21, 2.23]}, "moment_in_the_guest's_paw_sphere_muB": 0.04, "guest_bader_charge_e": -0.68, "largest_move_of_a_sheet_atom_A": 0.62, "sheet_bonds_opened": ["W–W from 2.83 to 3.81 Å", "W–W from 2.83 to 3.92 Å", "W–W from 2.83 to 3.80 Å"], "cell_moment_muB": {"r²SCAN+rVV10": 1.0, "HSE06+D3(BJ)": 1.0, "rev-vdW-DF2": 1.0, "RPBE+D3(0)": 1.0}, "gap_between_the_cells_levels_at_Γ_eV": {"r²SCAN+rVV10": 0.3, "HSE06+D3(BJ)": 0.76}, "energy_of_deforming_the_sheet_alone_eV": 4.63}, "path": {"about": "From above to below, in r²SCAN+rVV10 on the quicker settings and the coarser mesh. Energies count from the landing from above, and the images' include the smearing's entropy. Images are only roughly relaxed, on springs, and can lie a few per cent over a saddle. Of two humps in a hop that mirror each other only one was climbed.", "steps": [{"minimum_eV": 0.0, "height_A": 1.51, "nearest_neighbours_A": {"W": [2.35, 2.35, 2.35]}}, {"hop": "climbed", "top_eV": 2.26, "images_height_A": [1.51, 1.13, 0.68, -0.0, -0.68, -1.13, -1.51], "images_eV": [0.0, 0.56, 1.16, 2.26, 1.16, 0.55, 0.0], "images_cell_moment_muB": [1.0, 1.0, 1.0, 1.0, 1.0, 1.0, 1.0]}, {"minimum_eV": 0.0, "height_A": -1.51, "nearest_neighbours_A": {"W": [2.35, 2.35, 2.35]}}], "crosses_this_far_from_the_axis_A": 0.1}, "structures": {"about": "Cartesian positions in Å, from r²SCAN+rVV10, of the guest and then of 24 of the sheet's atoms about its way.", "cell": [[14.286, 8.248, 0.0], [-14.286, 8.248, 0.0], [0.0, 0.0, 17.0]], "empty": ["W 3.12 -1.80 0.00", "W 1.42 0.82 0.00", "S 3.06 0.02 1.55", "S 3.06 0.02 -1.55", "W 4.72 0.92 0.00", "W -1.42 0.82 0.00", "W -3.15 3.63 0.00", "S -1.54 2.64 1.55", "S -1.54 2.64 -1.55", "W 0.00 3.61 0.00", "S 1.54 2.64 1.55", "S 1.54 2.64 -1.55", "W 3.15 3.63 0.00", "W -1.56 -4.54 0.00", "W -3.12 -1.80 0.00", "S -1.51 -2.66 1.55", "S -1.51 -2.66 -1.55", "W 1.56 -4.54 0.00", "W 0.00 -1.64 0.00", "S 1.51 -2.66 1.55", "S 1.51 -2.66 -1.55", "W -4.72 0.92 0.00", "S -3.06 0.02 1.55", "S -3.06 0.02 -1.55"], "landing_from_above": ["P 0.00 0.00 1.55", "W 3.15 -1.82 0.04", "W 1.59 0.92 0.09", "S 3.20 0.02 1.61", "S 3.11 0.00 -1.52", "W 4.76 0.92 -0.01", "W -1.59 0.92 0.10", "W -3.17 3.66 -0.01", "S -1.62 2.76 1.61", "S -1.55 2.69 -1.52", "W 0.00 3.64 0.04", "S 1.62 2.76 1.61", "S 1.55 2.69 -1.52", "W 3.17 3.66 -0.01", "W -1.59 -4.58 -0.01", "W -3.15 -1.82 0.04", "S -1.58 -2.78 1.61", "S -1.56 -2.69 -1.52", "W 1.59 -4.58 -0.01", "W 0.00 -1.84 0.09", "S 1.58 -2.78 1.61", "S 1.56 -2.69 -1.52", "W -4.76 0.92 -0.01", "S -3.20 0.02 1.61", "S -3.11 0.00 -1.52"], "top_of_the_path": ["P 0.08 -0.04 0.00", "W 3.15 -1.82 0.00", "W 1.95 1.14 0.00", "S 3.25 0.01 1.60", "S 3.25 0.01 -1.61", "W 4.84 0.90 0.00", "W -1.86 1.07 0.00", "W -3.19 3.73 0.00", "S -1.62 2.79 1.60", "S -1.62 2.79 -1.60", "W 0.00 3.65 0.00", "S 1.63 2.84 1.61", "S 1.63 2.84 -1.61", "W 3.20 3.77 0.00", "W -1.66 -4.65 0.00", "W -3.16 -1.82 0.00", "S -1.64 -2.83 1.60", "S -1.64 -2.83 -1.61", "W 1.64 -4.64 0.00", "W -0.02 -2.25 0.00", "S 1.62 -2.82 1.60", "S 1.62 -2.82 -1.61", "W -4.82 0.90 0.00", "S -3.23 0.01 1.60", "S -3.23 0.01 -1.60"]}, "run_times": ["r²SCAN+rVV10 relaxations of the perfect sheet's unit in VASP, at eight lattice constants (3 atoms): 508 s on 32 vCPUs (AMD EPYC).", "r²SCAN+rVV10 relaxation in VASP, with any trials of other spin states, 6 runs (79 to 80 atoms): 313 to 6,887 s each on 32 vCPUs (AMD EPYC, Intel Xeon).", "a search for resting places and paths, by the learned potential PET-MAD-S 1.6 (80 atoms): 671 s on 8 vCPUs (Intel Xeon).", "r²SCAN+rVV10 relaxation of one image across its path, in VASP, 6 runs (80 atoms): 3,126 to 6,134 s each on 16 vCPUs (AMD EPYC, Intel Xeon).", "r²SCAN+rVV10 search for a saddle in VASP, with the guest's vibrations and any trials of other spin states there (80 atoms): 5,638 s on 32 vCPUs (AMD EPYC).", "single points in VASP, with any trials of other spin states, by r²SCAN+rVV10, rev-vdW-DF2, RPBE+D3(0), 3 runs (79 to 80 atoms): 3,102 to 13,214 s each on 16 vCPUs (AMD EPYC, Intel Xeon).", "single points in VASP, with any trials of other spin states, by r²SCAN+rVV10, HSE06+D3(BJ), 3 runs (79 to 80 atoms): 2,328 to 9,540 s each on 32 vCPUs (AMD EPYC).", "single points in VASP, with any trials of other spin states, by r²SCAN+rVV10 (79 atoms): 8,230 s on 16 vCPUs (Intel Xeon).", "the guest's vibrations by finite differences, in r²SCAN+rVV10, in VASP (80 atoms): 2,542 s on 16 vCPUs (AMD EPYC).", "single points in VASP, with any trials of other spin states, by r²SCAN+rVV10, rev-vdW-DF2, RPBE+D3(0) (1 atoms): 655 s on 8 vCPUs (AMD EPYC).", "single points in VASP, with any trials of other spin states, by r²SCAN+rVV10, HSE06+D3(BJ) (1 atoms): 441 s on 8 vCPUs (AMD EPYC).", "single points in VASP, with any trials of other spin states, by r²SCAN+rVV10 (1 atoms): 112 s on 8 vCPUs (AMD EPYC)."]}